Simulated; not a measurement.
{"formula": "Sc2O3", "space_group": "Pnma", "property": "Bader charges", "method": {"name": "r²SCAN, with Bader's analysis of the density", "program": "our DFT code", "known_error": "In our tests on over 100 crystals, our DFT code's and VASP's mean charges of an element differed by 0.01 e in the median, and by about 0.3 e at most, in perchlorates, where our DFT code's match a calculation with all the electrons."}, "notes": ["A Bader charge is not an oxidation state: in a salt it's usually smaller, and in an alloy it also counts how the atoms share the space.", "Our own script averages the atoms' charges, and gives any maximum of the density on a bond between two like atoms of a non-metal or metalloid to those atoms.", "The remaining notes are on the crystal's structure and ground state.", "The gap in r²SCAN is typically 20 to 30% too narrow, by our tests."], "caution": "The crystal's structure or ground state is in some doubt; see the notes after the results.", "values": {"mean_charges_e": {"Sc": 2.06, "O": -1.37}, "mean_basin_volumes_Å3": {"Sc": 8.2, "O": 11.7}}, "structure": {"cell": {"a": 5.614, "b": 3.049, "c": 12.066}, "sites": [["Sc", "4c", 0.178, 0.25, 0.1985], ["Sc", "4c", 0.2605, 0.25, 0.951], ["O", "4c", 0.0259, 0.25, 0.3948], ["O", "4c", 0.1354, 0.25, 0.7797], ["O", "4c", 0.3648, 0.25, 0.5647]], "relaxed_in": "r²SCAN", "starting_structure": "a calculated one from the Materials Cloud three-dimensional crystals database, as copied in the data set Massive Atomic Diversity"}, "ground_state": {"method": "r²SCAN", "program": "our DFT code", "energy_above_hull_meV_per_atom": 151, "magnetic_order": "none"}, "notes_on_the_results": {"notes": ["The remaining notes are on the crystal's structure and ground state.", "The crystal lies 151 meV per atom above another structure of this formula, a measured one (COD 4501808) in space group Ia-3."]}, "run_times": {"this_property": ["Our DFT code, r²SCAN single point with Bader charges (20 atoms, 180 k-points): 19 s on 4 vCPUs (AMD EPYC)."]}}